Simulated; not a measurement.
{"formula": "Zr2IrGa3", "space_group": "Cm", "property": "optical response and colour of a metal", "method": {"name": "r²SCAN", "program": "dft", "known_error": "In our tests on 21 metals, its reflectance near 633 nm missed the measured one by 4 percentage points in the median, but by 19 to 28 in copper, TiN and AuAl₂, and in an earlier test by 38 in VN."}, "notes": ["The spectrum is that of independent particles, without local fields or spin–orbit coupling. The free electrons' damping isn't calculated, but taken as 0.1 eV. The transitions between bands are smeared by 0.1 eV, and their lifetimes, which would smooth peaks and dips, are left out.", "A reflectance is a flat surface's at normal incidence, and the colour is that of its mirror reflection in daylight. They and ε are means over polarisations. The film is free-standing and has that mean ε, and the sunlight is AM1.5G. The sphere is far smaller than the wavelength, and a value for a range is a mean over photon energy.", "The lowest plasmon is taken as the first energy at which ε₁ rises through zero with an ε₂ under 2, or under 5 if that zero is sharp. The strongest peak of energy loss can lie far higher. Over 8 eV ε₁ often grazes zero, so the plasmon can be many eV wide, and another zero could have counted. Its energy hasn't been tested against measurement."], "values": {"unscreened_plasma_energy_of_free_electrons_eV": 3.11, "least_unscreened_plasma_energy_over_polarisations_eV": 2.75, "polarisation_of_plasmon_and_onset": "in the direction in which the crystal conducts best", "lowest_plasmon_eV": 16.98, "interband_onset_eV": null, "reflectance_percent": {"450 nm": 50, "550 nm": 49, "633 nm": 53, "650 nm": 54}, "permittivity_at_633_nm": {"ε1": 2.0, "ε2": 21}, "interband_ε2": {"0.5 eV": 80, "0.75 eV": 47, "1 eV": 33, "1.25 eV": 28, "1.5 eV": 23, "2 eV": 20, "3 eV": 17, "5 eV": 10}, "colour_CIELAB": {"L*": 76, "a*": 3, "b*": 0, "C*": 3}, "sunlight_absorbed_by_an_opaque_piece_percent": 45, "daylight_through_a_10_nm_film_percent": 24, "width_of_hyperbolic_range_eV": 0.0, "absorption_of_a_small_sphere_in_water_um2_per_um3": {"400 to 700 nm": 12, "700 to 1350 nm": 5.0}, "mean_interband_ε2_from_800_to_2500_nm": 39}, "structure": {"cell": {"a": 9.872, "b": 4.28, "c": 6.527, "beta": 130.9}, "sites": [["Zr", "2a", 0, 0, 0], ["Zr", "2a", 0.0822, 0, 0.5868], ["Ir", "2a", 0.3694, 0, 0.5875], ["Ga", "2a", 0.3725, 0, 0.1912], ["Ga", "2a", 0.697, 0, 0.9704], ["Ga", "2a", 0.7034, 0, 0.4117]], "relaxed_in": "r²SCAN", "starting_structure": "a calculated one from the Alexandria database"}, "ground_state": {"method": "r²SCAN", "program": "dft", "energy_above_hull_meV_per_atom": 59, "magnetic_order": "none"}, "notes_on_the_results": {"notes": ["The free electrons' plasma energy is 3.11 eV (3.5 nearly perpendicular to the bc plane, 3.0 along b and 2.8 at 5° from c). The plasmon is given for light polarised in the direction in which the crystal conducts best. That polarisation's ε₁ first rises through zero at 0.38 eV, but with an ε₂ of 87 that is too damped to count as a plasmon. The lowest zero that is sharp, or has little loss, is the plasmon at 16.98 eV.", "Up to 8 eV, the mean ε₂ of the transitions between bands has a local peak of 86 at 0.4 eV. For light polarised in the direction in which the crystal conducts best, the ε₂ of the transitions between bands is already over 1 at 0.3 eV, the lowest energy that is looked at, so no onset is given. A clear window, in which it stays under 1 just above the plasmon, is looked for only where the plasmon lies under 5 eV.", "At 633 nm, by axis, ε is −5.7 + 23i at 13° from c, 5.5 + 23i at 54° from a and 6.2 + 17i along b. Depending on the polarisation, the reflectance runs from 47 to 61%, a contrast of 14 points.", "The absorption of a small sphere of it in water has no strong, clear peak between 0.5 and 5 eV, but rises to 51 μm² per μm³ by 5 eV. The sphere's plasmon needs ε₁ near −3.5 and a small ε₂.", "From 0.3 eV, the lowest energy that is looked at, to 1.37 eV, ε₁ is negative for one polarisation and positive for another, and that is the widest of several such stretches. But to count as hyperbolic it has to be larger in size than ε₂ in both, and no such range is 0.05 eV wide. Within that stretch it comes nearest at 0.31 eV, where ε is −24 + 81i at 54° from a and 30 + 104i at 14° from c."]}, "run_times": {"this_property": ["r²SCAN single point with independent-particle optics (6 atoms, 600 k-points, 300-point k-mesh for the optics, 88 bands, k·p interpolation between the k-points): 1.7 min on 4 vCPUs (Intel Xeon)."]}}